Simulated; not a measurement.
{"series": "WOCl* → WO* + Cl*, on the clean faces of conductors", "what_changes": "the face", "about": "These values are gathered from the members' own records, and the series may have further members that aren't given here. A pair of members is compared in the methods that have both. The methods disagree on it if two put it in opposite orders, each by more than any stated margin, and it's otherwise too close to tell if one is within that margin. Signs are counted likewise. A percentage is null where the mean size is within the margin. Agreement between methods doesn't show that they're right.", "quantities": [{"quantity": "the reaction's energy, in eV", "methods_and_checks": ["Plane-wave PAW DFT. rev-vdW-DF2 made the structures and vibrations, from starts that learned potentials proposed, and r²SCAN+rVV10, optB88-vdW and RPBE are single points on those structures. optB88-vdW is close kin to rev-vdW-DF2, so their agreement shows little, and RPBE has no dispersion, so it binds large fragments too weakly. A star marks what is adsorbed. Each fragment is alone in its cell on a clean face, where a film that grows is crowded and rough. Energies are electronic, with no zero-point energy unless they say so. Against 9 binding energies of H, O and small molecules on Ru, Rh and Ir, derived from measurements, the mean absolute error was 0.33 eV (29% of the mean size) in rev-vdW-DF2, 0.49 (43%) in r²SCAN+rVV10, 0.33 (29%) in optB88-vdW and 0.29 (25%) in RPBE. In rev-vdW-DF2, all of them were too strong. RPBE's error is mostly that of NH₃ and two alkanes, which it binds too weakly or not at all. In rev-vdW-DF2, 7 differences between them of over 0.2 eV (0.61 on average) were 25% off, and 100% had the right sign. So rev-vdW-DF2 missed our pass mark (0.2 eV and 25%, with differences under 50% off and 85% right in sign). Trends between faces are barely tested. No measured case had a halogen, a precursor or a large ligand, or was on Mo or a compound. In all 26 whole reactions that were checked against tabulated enthalpies (of metal halides, carbonyls and RuO₄), all four methods put the way from the gaseous precursor to the film too far uphill, by a mean 1.6 to 1.9 eV a molecule (47% to 57% of the mean size). Their spread doesn't show this error, and how it's shared among the steps is unknown."], "members": [{"member": "W(110)", "rev-vdW-DF2": 0.57, "r²SCAN+rVV10": 0.57, "optB88-vdW": 0.61, "RPBE": 0.67}, {"member": "tetragonal WSi₂(112)", "rev-vdW-DF2": 0.09, "r²SCAN+rVV10": 0.19, "optB88-vdW": 0.1, "RPBE": -0.16}], "agreement": {"margin": 0.05, "all methods but RPBE": {"on_each_member's_sign": {"agree": 2, "disagree": 0}, "on_each_pair's_order": {"agree": 1, "disagree": 0}}, "all methods": {"on_each_member's_sign": {"agree": 1, "disagree": 1}, "on_each_pair's_order": {"agree": 1, "disagree": 0}}, "r²SCAN+rVV10 against rev-vdW-DF2": {"on_each_member's_sign": {"agree": 2, "disagree": 0}, "on_each_pair's_order": {"agree": 1, "disagree": 0}, "mean_difference": 0.05, "mean_absolute_difference_as_percent_of_the_mean_size": 15.2, "mean_absolute_difference_in_changes_between_members_as_percent_of_their_mean_size": 20.8}, "optB88-vdW against rev-vdW-DF2": {"on_each_member's_sign": {"agree": 2, "disagree": 0}, "on_each_pair's_order": {"agree": 1, "disagree": 0}, "mean_difference": 0.025, "mean_absolute_difference_as_percent_of_the_mean_size": 7.6, "mean_absolute_difference_in_changes_between_members_as_percent_of_their_mean_size": 6.3}, "RPBE against rev-vdW-DF2": {"on_each_member's_sign": {"agree": 1, "disagree": 1}, "on_each_pair's_order": {"agree": 1, "disagree": 0}, "mean_difference": -0.075, "mean_absolute_difference_as_percent_of_the_mean_size": 53.0, "mean_absolute_difference_in_changes_between_members_as_percent_of_their_mean_size": 72.9}}}, {"quantity": "the barrier, as the rise from the reactants to the highest of them, the top and the products, in eV", "methods_and_checks": ["Plane-wave PAW DFT. rev-vdW-DF2 made the structures and vibrations, from starts that learned potentials proposed, and r²SCAN+rVV10, optB88-vdW and RPBE are single points on those structures. optB88-vdW is close kin to rev-vdW-DF2, so their agreement shows little, and RPBE has no dispersion, so it binds large fragments too weakly. A star marks what is adsorbed. Each fragment is alone in its cell on a clean face, where a film that grows is crowded and rough. Energies are electronic, with no zero-point energy unless they say so. Against 15 barriers of small molecules on Ru, Rh, Ir and NiAl, derived from measurements (three are those of functionals that match molecular beams, one of them RPBE), the mean absolute error was 0.41 eV (46% of the mean size) in rev-vdW-DF2, 0.50 (55%) in r²SCAN+rVV10, 0.35 (39%) in optB88-vdW and 0.16 (18%) in RPBE. On average rev-vdW-DF2 put the 7 from the gas 0.56 eV (77%) too low, the 5 splittings on the surface 0.29 eV (31%) too low and the 3 recombinations 0.28 eV (22%) too high. In rev-vdW-DF2, 29 differences between them of over 0.2 eV (0.87 on average) were 58% off, and 86% had the right sign. So rev-vdW-DF2 missed our pass mark (0.2 eV and 25%, with differences under 50% off and 85% right in sign). RPBE met it. Trends between faces are barely tested. No measured case had a halogen, a precursor or a large ligand, or was on Mo or a silicide. In all 26 whole reactions that were checked against tabulated enthalpies (of metal halides, carbonyls and RuO₄), all four methods put the way from the gaseous precursor to the film too far uphill, by a mean 1.6 to 1.9 eV a molecule (47% to 57% of the mean size). Their spread doesn't show this error, and how it's shared among the steps is unknown."], "members": [{"member": "W(110)", "rev-vdW-DF2": 0.73, "r²SCAN+rVV10": 0.79, "optB88-vdW": 0.74, "RPBE": 0.8}, {"member": "tetragonal WSi₂(112)", "rev-vdW-DF2": 0.54, "r²SCAN+rVV10": 0.59, "optB88-vdW": 0.56, "RPBE": 0.54}], "agreement": {"margin": 0.05, "all methods but RPBE": {"on_each_member's_sign": {"agree": 2, "disagree": 0}, "on_each_pair's_order": {"agree": 1, "disagree": 0}}, "all methods": {"on_each_member's_sign": {"agree": 2, "disagree": 0}, "on_each_pair's_order": {"agree": 1, "disagree": 0}}, "r²SCAN+rVV10 against rev-vdW-DF2": {"on_each_member's_sign": {"agree": 2, "disagree": 0}, "on_each_pair's_order": {"agree": 1, "disagree": 0}, "mean_difference": 0.055, "mean_absolute_difference_as_percent_of_the_mean_size": 8.7, "mean_absolute_difference_in_changes_between_members_as_percent_of_their_mean_size": 5.3}, "optB88-vdW against rev-vdW-DF2": {"on_each_member's_sign": {"agree": 2, "disagree": 0}, "on_each_pair's_order": {"agree": 1, "disagree": 0}, "mean_difference": 0.015, "mean_absolute_difference_as_percent_of_the_mean_size": 2.4, "mean_absolute_difference_in_changes_between_members_as_percent_of_their_mean_size": 5.3}, "RPBE against rev-vdW-DF2": {"on_each_member's_sign": {"agree": 2, "disagree": 0}, "on_each_pair's_order": {"agree": 1, "disagree": 0}, "mean_difference": 0.035, "mean_absolute_difference_as_percent_of_the_mean_size": 5.5, "mean_absolute_difference_in_changes_between_members_as_percent_of_their_mean_size": 36.8}}}]}